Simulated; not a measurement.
{"material": "amorphous C₉₀Si₁₀ at 3.235 g/cm³", "nominal_atomic_percent": {"C": 90.0, "Si": 10.0}, "how_its_cells_were_made": "Learned potentials (NEPs) cooled 6 melts of about 100 atoms (starting temperature 5300 to 5700 K) at 13 to 750 K/ps, at the stated density. Of several coolings of each, the amorphous one of lowest energy was annealed by the learned potential PET-MAD. The amorphous ones were 5 from NEP89. VASP, in r²SCAN+rVV10 without spin, then relaxed each glass's atoms at 0 K. Springs hindered gas molecules from forming while it was hot. The density is an input. So fast a quench leaves far more dangling bonds than a real film has, and the composition may really crystallise or unmix.", "remarks": ["Some of these results are doubtful; see the notes after them."], "cell": "Number 5 of 5. One cell's values scatter about the glass's.", "atoms_in_the_cell": {"C": 90, "Si": 10}, "structure": {"method": "A learned potential's quench, last relaxed in r²SCAN+rVV10 by our DFT code.", "cubic_cell_side_angstrom": 8.875, "positions_angstrom": {"C": [[2.93, 5.28, 5.16], [1.02, 0.89, 5.7], [6.51, 8.6, 5.75], [2.34, 1.08, 7.77], [4.86, 7.31, 7.74], [2.39, 1.06, 6.29], [1.59, 3.38, 6.41], [6.09, 0.31, 7.03], [6.65, 1.68, 7.44], [1.77, 4.81, 6.08], [4.53, 8.77, 7.25], [6.81, 5.05, 4.67], [3.96, 3.29, 3.73], [6.69, 4.47, 3.34], [7.76, 3.71, 6.51], [2.29, 6.97, 7.52], [2.66, 7.49, 6.17], [7.48, 3.83, 1.13], [0.19, 6.94, 6.44], [5.3, 2.55, 4.04], [5.96, 2.4, 8.62], [8.04, 0.16, 8.62], [0.96, 6.71, 7.66], [4.58, 4.77, 7.87], [4.99, 4.9, 1.51], [0.44, 5.53, 5.65], [0.92, 8.79, 4.65], [0.84, 4.83, 0.49], [7.83, 7.24, 1.34], [7.82, 2.46, 3.92], [5.96, 5.36, 2.47], [0.02, 3.47, 0.71], [0.03, 1.72, 5.94], [3.72, 3.71, 7.31], [8.44, 6.24, 2.29], [5.36, 0.66, 1.87], [6.53, 3.02, 3.3], [2.23, 5.91, 3.91], [5.19, 6.54, 6.47], [7.97, 1.4, 8.16], [5.53, 4.49, 5.42], [3.87, 8.79, 4.43], [0.17, 2.44, 8.29], [7.17, 0.36, 4.7], [6.07, 1.8, 1.15], [8.63, 8.55, 1.05], [7.46, 5.02, 2.16], [1.83, 1.97, 1.09], [1.8, 7.12, 1.5], [3.31, 7.1, 1.47], [6.88, 6.53, 4.4], [2.31, 4.13, 7.42], [7.62, 1.71, 5.19], [1.44, 1.69, 8.56], [7.03, 8.23, 7.89], [8.41, 6.94, 3.74], [1.94, 5.04, 2.74], [6.73, 2.72, 1.88], [3.74, 6.5, 5.63], [2.22, 4.42, 0.02], [0.27, 5.75, 8.36], [6.77, 2.51, 6.17], [6.58, 3.9, 8.78], [8.45, 8.58, 3.9], [7.08, 6.52, 0.23], [7.01, 4.61, 7.49], [8.68, 3.59, 4.27], [2.63, 2.49, 4.13], [2.66, 2.46, 5.68], [2.16, 0.64, 1.77], [8.16, 4.52, 5.29], [5.99, 7.43, 8.73], [3.72, 0.67, 8.28], [6.48, 7.15, 5.77], [5.49, 2.98, 5.51], [7.61, 7.08, 6.9], [0.65, 2.54, 1.78], [4.02, 4.28, 4.92], [1.22, 8.36, 1.36], [0.2, 2.91, 6.84], [3.44, 8.82, 5.97], [1.23, 7.53, 5.41], [2.85, 3.12, 0.85], [5.6, 5.1, 6.81], [1.03, 5.82, 1.77], [7.72, 5.85, 7.96], [5.74, 6.69, 3.22], [0.89, 6.42, 4.49], [3.98, 3.19, 5.98], [5.34, 4.58, 0.24]], "Si": [[8.41, 1.14, 2.5], [3.74, 8.86, 1.11], [2.4, 0.7, 3.61], [1.24, 3.45, 3.29], [3.86, 7.02, 3.73], [5.36, 0.76, 3.76], [3.48, 4.18, 2.16], [4.1, 2.45, 8.54], [6.09, 7.82, 1.72], [3.51, 6.19, 8.65]]}}, "density": {"method": "It's an input.", "g_per_cm3": 3.24}, "pressure": {"method": "The static pressure at that density, in r²SCAN+rVV10 by our DFT code.", "known_error": "It was within 1.5 GPa of VASP's in 19 films. It depends on the quench, and isn't a prediction of a deposited film's stress.", "gpa": 8.7}, "thermal_conductivity": {"method": "Calculated by the harmonic theory of Allen and Feldman, in r²SCAN+rVV10 without spin, by our plane-wave PAW DFT code. That relaxed the cell's atoms again at its volume, to 0.003 eV/Å, and found its force constants by perturbation theory, at 500 eV and the k-point (¼, ¼, ¼). They were interpolated to 4×4×4 wavevectors. The long-ranged forces of the Born charges are left out in this cell, where the filled and empty levels at that k-point, which may be a defect's, lie within 0.5 eV, and the levels there are smeared by 0.05 eV. A mode's diffusivity sums its couplings to the others by the heat flux, and we gave that sum's delta function a Gaussian's standard deviation of 2.8 meV, which is four spacings of the lower half of the modes. The modes have Bose–Einstein statistics, and the structure is frozen at every temperature. Anharmonicity, the long free paths of sound waves, any electrons' heat and a film's interfaces are left out.", "known_error": "It failed its check, and can read far too low. For 17 films of silicon nitride, silicon and carbon at room temperature, it gave a median 0.7 of the measured value, and 0.4 to 1.0 for eight in ten. It told them apart no better than one constant does. Hydrogenated silicon came out at a third of the measured value, and a bulk diamond-like carbon at under a tenth. Three carbon films read 0.8 to 1.5 at room temperature, and 0.4 to 0.9 at 100 K.", "cautions": ["Some of these results are doubtful; see the notes after them."], "at_300_k_w_per_m_k": 1.86, "along_x_y_and_z_at_300_k_w_per_m_k": [1.9, 1.85, 1.82], "by_temperature_w_per_m_k": {"100 K": 0.467, "150 K": 0.865, "200 K": 1.24, "250 K": 1.58, "300 K": 1.86, "400 K": 2.27, "500 K": 2.54, "600 K": 2.71}, "notes_on_the_results": {"cautions": ["In this cell, halving or doubling the Gaussian changes the value at 300 K by 18%.", "In this cell, halving or doubling the Gaussian changes the value at 100 K by 48%."]}}, "notes_on_the_results": {"remarks": ["1 of the 6 melts ended with crystallites or stacked layers, and is left out."]}, "run_times": ["r²SCAN+rVV10 relaxation, perturbation theory and Allen–Feldman sums in our DFT code (100 atoms): 271 s on 16 vCPUs (AMD EPYC)."]}